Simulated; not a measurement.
{"formula": "Na3ScPu2Se6", "space_group": "C2/m", "property": "band gap", "method": {"name": "HSE06, without phonons or spin–orbit coupling", "program": "dft", "known_error": "We have no test on such magnets, and in our tests on four magnetic dioxides of actinides HSE06 missed the measured gap by 0.3 eV on average."}, "notes": ["The least direct gap is taken within one spin.", "Spin–orbit coupling, which is left out, splits a partly filled f shell, and may change this gap markedly.", "Coordinates of k are in the reciprocal axes of the conventional cell.", "The remaining notes are on the crystal's structure and ground state.", "A partly filled 5f shell has several states in r²SCAN, and a calculation can end in one that is up to 0.1 eV per atom above the lowest, with another gap and another ranking of the magnetic orders.", "r²SCAN puts the filled 5f levels of plutonium too high and the empty ones too low, so the real gap may be much wider than r²SCAN's.", "r²SCAN+rVV10 can choose the wrong magnetic order, or give one to a crystal that really has none."], "caution": "The crystal's structure or ground state is in some doubt; see the notes after the results.", "structure": {"cell": {"a": 7.116, "b": 12.449, "c": 7.226, "beta": 109.45}, "sites": [["Na", "2a", 0, 0, 0], ["Na", "4g", 0, 0.3302, 0], ["Sc", "2d", 0, 0.5, 0.5], ["Pu", "4h", 0, 0.1661, 0.5], ["Se", "4i", 0.2609, 0, 0.7308], ["Se", "8j", 0.235, 0.342, 0.731]], "relaxed_in": "r²SCAN+rVV10", "starting_structure": "a calculated one from the Alexandria database"}, "values": {"band_gap_eV": 1.94, "gap_type": "indirect", "valence_top_at": "Γ", "conduction_bottom_at": "zone-boundary point k = (0.5, 0.5, −0.5)", "least_direct_gap_eV": 2.46, "least_direct_gap_at": "Γ", "band_gap_with_spin_orbit_eV": null}, "ground_state": {"method": "r²SCAN+rVV10", "program": "dft", "energy_above_hull_meV_per_atom": 10, "band_gap_eV": 0.53, "band_gap_with_spin_orbit_eV": 0.54, "magnetic_order": "ferromagnetic", "kind_of_order_is_decided_in_this_method": false}, "notes_on_the_results": {"notes": ["Both edges belong to the majority spin.", "HSE06 was started in more than one way, since it can stay in whichever state of an open shell it begins with.", "The run that is given began from a filling of the orbitals that a search in PBEsol+U had found, with a U on the d or f orbitals in its semilocal first stage alone.", "It ends 0.6 meV per atom below the state that HSE06 reaches from r²SCAN+rVV10's moments alone, on the same structure.", "Its run allowed the orbitals less symmetry than the structure, which wasn't relaxed in that state.", "If they have broken that symmetry, a distortion would probably widen the gap, and an edge may lie at only some of the k-points that the structure makes equivalent.", "Another state of the electrons lies only 0.6 meV per atom above this one in HSE06, and has a gap of about 1.7 eV, so the result hangs on a very small difference in energy.", "HSE06 with spin–orbit coupling isn't set up here for magnets. The change that the coupling makes in r²SCAN+rVV10 would leave a gap of 1.94 eV, but what it does to this partly filled shell there needn't hold in HSE06.", "The remaining notes are on the crystal's structure and ground state.", "The ground state's moments on plutonium are the spins alone, without the orbital moments that spin–orbit coupling brings. The real moments on plutonium, and their order, may be quite different, or they may vanish.", "The magnetic order is undecided, since the lowest states are too close to rank with confidence."]}, "run_times": {"this_property": ["HSE06 single point with band energies, 2 runs (12 atoms, 3×3×3 k-mesh, bands at 5 k-points, spin-polarised): 11 to 16 min each on 16 vCPUs (Intel Xeon).", "PBEsol+U single point, 2 runs (12 atoms, 8 k-points, spin-polarised): 29 to 83 s each on 4 vCPUs (Intel Xeon).", "PBEsol+U search for the lowest filling of the orbitals (12 atoms, 8 k-points, spin-polarised, light settings): 2.5 min on 4 vCPUs (Intel Xeon).", "Together these used 7.5 vCPU-hours."]}}